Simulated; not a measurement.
{"formula": "CaGe2O5", "space_group": "Pbam", "property": "Seebeck coefficient against doping and temperature", "of": {"carriers": "holes"}, "method": {"name": "Boltzmann equation at a constant relaxation time, on r²SCAN's bands with spin–orbit coupling", "program": "The DFT code and BoltzTraP2 26.3.1", "known_error": "In our only tests with gaps over 1 eV in r²SCAN, on three oxides and TiCoSb, whose gaps reach 2.2 eV, it fell short of all 14 measured coefficients, typically by a third. Our checks add no k-points between the lines that a note describes, so a value can occasionally be off by several times what they show, above all where many bands cross near an edge, as in a supercell."}, "notes": ["Each mass is that of one parabolic band with as many holes and the same conductivity or Seebeck coefficient.", "The values without an axis are for grains of all orientations side by side.", "While one sign of carrier conducts, the coefficient depends on how the relaxation time changes with energy, and not on its length. The second set of values has scattering in proportion to the density of states, which in doped crystals missed measurements by more, nearly always falling short, and sometimes had the wrong sign.", "The highest power factor is sought among the dopings of 10¹⁷ to 10²¹ per cm³ that give the coefficient the carriers' own sign, and leave the Fermi level within 0.5 eV of the gap.", "Doping only moves the Fermi level in the static crystal's bands, which is crude at 10²¹ per cm³. Phonon drag and polarons are left out, and whether the crystal can be so doped or so heated isn't calculated.", "The remaining notes are on the crystal's structure and ground state.", "The measured crystal that matches it was made under high pressure, and may be only metastable at normal pressure.", "The gap in r²SCAN is typically 20 to 30% too narrow, by our tests."], "caution": "Some of these results are doubtful; see the notes after them.", "values": {"net_doping_per_cm3": [1e+18, 1e+19, 1e+20, 1e+21], "seebeck_coefficient_microvolt_per_K": {"300 K": [802, 604, 406, 212], "600 K": [862, 663, 465, 266], "900 K": [897, 698, 500, 302]}, "seebeck_coefficient_with_scattering_by_density_of_states_microvolt_per_K": {"300 K": [null, null, null, null], "600 K": [841, 642, 444, null], "900 K": [886, 687, 489, 292]}, "seebeck_coefficient_by_axis_microvolt_per_K": {"a": {"300 K": [null, null, null, null], "600 K": [null, null, null, null], "900 K": [null, null, null, null]}, "b": {"300 K": [null, null, null, null], "600 K": [null, null, null, null], "900 K": [null, null, null, null]}, "c": {"300 K": [800, 602, 404, 210], "600 K": [863, 664, 466, 268], "900 K": [896, 698, 499, 301]}}, "conductivity_over_relaxation_time_1e18_per_ohm_m_s": {"300 K": [null, null, 0.43, null], "600 K": [null, null, null, null], "900 K": [null, null, null, null]}, "conductivity_over_relaxation_time_by_axis_1e18_per_ohm_m_s": {"a": {"300 K": [null, null, null, null], "600 K": [null, null, null, null], "900 K": [null, null, null, null]}, "b": {"300 K": [null, null, null, null], "600 K": [null, null, null, null], "900 K": [null, null, null, null]}, "c": {"300 K": [0.0064, 0.064, 0.64, 5.9], "600 K": [0.0042, 0.042, 0.41, 4.0], "900 K": [0.0032, 0.032, 0.32, 3.1]}}, "fermi_level_below_the_valence_band_top_eV": {"300 K": [-0.18, -0.12, -0.06, 0.0], "600 K": [-0.42, -0.3, -0.19, -0.06], "900 K": [-0.68, -0.5, -0.32, -0.14]}, "conductivity_mass_in_electron_masses": {"300 K": [null, null, 6.5, null], "600 K": [null, null, null, null], "900 K": [null, null, null, null]}, "seebeck_mass_in_electron_masses": {"300 K": [11, 11, 11, 11], "600 K": [8.6, 8.6, 8.6, 8.4], "900 K": [7.6, 7.6, 7.5, 7.4]}, "highest_power_factor_over_relaxation_time_1e10_W_per_m_K2_s": {"300 K": null, "600 K": null, "900 K": null}, "doping_at_that_power_factor_per_cm3": {"300 K": null, "600 K": null, "900 K": null}, "seebeck_coefficient_at_that_power_factor_microvolt_per_K": {"300 K": null, "600 K": null, "900 K": null}, "gap_of_these_bands_eV": 3.77}, "structure": {"cell": {"a": 7.314, "b": 8.294, "c": 5.722}, "sites": [["Ca", "4g", 0.1352, 0.3337, 0], ["Ge", "4e", 0, 0, 0.2466], ["Ge", "4h", 0.1086, 0.6458, 0.5], ["O", "4f", 0, 0.5, 0.2918], ["O", "4g", 0.1573, 0.0552, 0], ["O", "4h", 0.1567, 0.0719, 0.5], ["O", "8i", 0.1057, 0.7926, 0.2602]], "relaxed_in": "r²SCAN", "starting_structure": "a measured one from the Crystallography Open Database"}, "ground_state": {"method": "r²SCAN", "program": "dft", "energy_above_hull_meV_per_atom": 0, "magnetic_order": "none"}, "notes_on_the_results": {"notes": ["The holes are so heavy that they may hop rather than move in bands, which the calculation assumes.", "The bands have a gap of 3.77 eV, against a gap of 3.77 eV without spin–orbit coupling.", "Within 0.3 eV of their top, the valence bands have maxima at a point near k = (0, 0.23, 0.5) (2 valleys), at Γ (one valley, 0.01 eV lower), at the zone-boundary point k = (0.5, 0, 0) (one valley, 0.04 eV lower), at the zone-boundary point k = (0.5, 0, 0.5) (one valley, 0.04 eV lower) and further off at other points. Here k is in the reciprocal axes of the conventional cell. Valleys with a barrier of under 15 meV between them count as one. Where two bands cross, the interpolation can make the crossing look like a valley.", "The sums count the calculated bands' states within 1.2 eV of the band edges, with BoltzTraP2's limit on the Fermi function's argument (fd._FD_XMAX) set to 60. For the second set, our script finds the mean squared velocity at each energy in bins of 0.005 meV, on up to eight randomly shifted k-meshes.", "BoltzTraP2 interpolated the bands from 281 k-points that symmetry leaves distinct, and misses further points near the edges by about 2 meV. The crystal's lattice planes lie up to 8.3 Å apart, so each k-point near a band edge was put on a line of 12 across the zone, at right angles to those planes. As a check, the sums were repeated with lines of half as many, and with a Fourier series that is smoother from one line to the next, each time with other random shifts. That changes the given tables of Seebeck coefficients and conductivities by 5% or less, with a coefficient's size taken as at least 86 μV/K and at most 500. Any that it changes by over 5%, or doesn't give, is null, as is an axis's coefficient wherever its conductivity is. So is any mass or power factor that rests on one, or itself changes by over 10%, or whose best doping isn't settled."]}, "run_times": {"this_property": ["r²SCAN+SOC single point with band energies, 5 runs (32 atoms, 24 k-points): from 53 s (bands at 29 k-points) to 3.6 min (bands at 96 k-points) on 16 vCPUs, summing to 10 min.", "BoltzTraP2, band interpolation and Boltzmann transport, 3 runs (32 atoms, 23 bands): from 28 s to 33 s (both of those: 281 irreducible k-points) on 4 vCPUs (AMD EPYC), summing to 90 s.", "BoltzTraP2, band interpolation and search for valleys (32 atoms, 23 bands, 96 irreducible k-points): 2 s on 4 vCPUs (Intel Xeon).", "Together these used 2.9 vCPU-hours."]}}